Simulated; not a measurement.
{"title": "I• breaking the Ge–Ge chain bond of (*Ge)(*GeH)GeI₂, on Ge(110), with one H on each top Ge atom (after 1 HI)", "sort": "a radical's attack on a chain bond", "process": "chemical etching, by neutral molecules or atoms in a vacuum, with no ions, light or solvent", "equation": "(*Ge)(*GeH)GeI₂ + I(g) → (*Ge)GeI₃ + *GeH•", "notation": "A star marks an atom that is bound to the rest of the solid, a dot a dangling bond, and (g) one molecule or atom in the gas.", "surface": "Ge(110), with one H on each top Ge atom. On the reacting Ge atom, I took the place of H. The surface had already been through (*Ge)(*GeH)₂GeI + HI(g) → (*Ge)(*GeH)GeI₂ + *GeH₂. Each earlier step gave the lowest such product that a search found, whatever its barrier.", "molecules": ["I, iodine atom"], "series": [{"series": "A radical breaks one of a surface atom's bonds (the etchant: I; the surface: Ge(110), with one H on each top Ge atom; the site: 1; the atom's end groups: I₂; the atom's bonds to the solid: 2; the atom that the radical attacks: the reacting one; the earlier steps: 1 × HI; the kind of bond: one to the solid)", "what_changes": "the bond", "here": "to *GeH (a chain bond)"}, {"series": "A radical breaks one of a surface atom's bonds (the etchant: I; the atom's end groups: I₂; the atom's bonds to the solid: 2; the atom that the radical attacks: the reacting one; the earlier steps: 1 × HI; the kind of bond: one to the solid)", "what_changes": "the surface and its site, and where an atom has unlike bonds the one that breaks", "here": "Ge(110), with one H on each top Ge atom; site 1; (*Ge)(*GeH)GeI₂; bond to *GeH (a chain bond)"}, {"series": "A radical breaks one of a surface atom's bonds (the etchant: I; the surface: Ge(110), with one H on each top Ge atom; the site: 1; the atom's end groups at first: I; the atom that the radical attacks: the reacting one; the kind of bond: one to the solid; the earlier steps' gas: HI)", "what_changes": "the number of earlier steps on that atom, and where an atom has unlike bonds the one that breaks", "here": "1, (*Ge)(*GeH)GeI₂, bond to *GeH (a chain bond)"}, {"series": "A radical breaks one of a surface atom's bonds (the etchant: X; the surface: Ge(110), with one H on each top Ge atom; the site: 1; the bond: to *GeH (a chain bond); the atom's end groups: X₂; the atom's bonds to the solid: 2; the atom that the radical attacks: the reacting one; the earlier steps: 1 × HX)", "what_changes": "the halogen X", "here": "I"}], "method": {"slab": "The slab was cut from the bulk crystal, with 5 atomic layers and an H-capped back. The lowest layer and its H are held. For this record DFT relaxed all but the 24 held atoms of the slab's 86 (Ge₆₀H₂₄I₂), in a periodic cell of 12.00 by 11.31 Å at 90° (1.36 nm²) that is 25 Å high.", "dft": "Plane-wave PAW DFT, with a cutoff of 510 eV (around which the plane waves fade out), a 2×2 mesh of k-points shifted from Γ by 0.5 and 0.5 of a step, Gaussian smearing of 0.01 eV and a dipole correction. Each gas is one molecule in a box, at the same cutoff. Structures were converged on r²SCAN+rVV10's own forces, to 0.03 eV/Å unless a doubt says otherwise, by our optimiser, in which a learned potential only chooses the next point. Each energy is then a single point with a search for lower electronic states, magnetic ones included. The values in HSE06-D3(BJ), rev-vdW-DF2 and RPBE are such single points on r²SCAN+rVV10's structures, and not those methods' own minima or saddles. RPBE has no dispersion term, so can put a state that dispersion binds, as it does a large adsorbed molecule, far too high.", "search": "Paths were searched with the potential PET-MAD (PET-MAD-S 1.6, learned from r²SCAN without spin), with D3(BJ) added. From 1 choice of reacting atoms it relaxed 80 poses with the bonds half made, tried to climb from 1 of them to saddles, and drove the bonds from 26 other starts, and found 0 paths. A path, or another reaction altogether, may exist. Beside those counts, a second search from 21 new starts, with another learned potential, offered DFT no further path. Paths that begin after some other reaction were refused. That was so for 1 of the first search's tries, so another reaction may come first. Products with no other broken bond were also sought from every side of the bond. A further try sought open lines along which to lead the etchant to the bond, but none looked promising in PET-MAD, so DFT followed none.", "zero_point_terms": "They are harmonic, from the vibrations of 10 atoms at and around the reacting bonds, with all the others held."}, "known_errors": ["For five abstractions of H from silanes and germane by H or Br atoms in the gas, whose measured activation energies are 0.03 to 0.22 eV, r²SCAN+rVV10 and HSE06-D3(BJ) gave no barrier, and CCSD(T) on r²SCAN+rVV10's paths was 67% too low, so all missed our mark. The highest step of one atom's removal didn't predict the measured activation energies of eight whole etches of Si and SiO₂, and missed our mark. Three of those, all by halogens or their atoms, had a stage for which no path to a stable product was found, and the other five were off by 0.8 eV on average (about 80%).", "In a random 44 steps with a whole barrier, a harder search from another seed moved that by a mean 0.04 eV (3%), and lowered no highest saddle by over 0.05 eV, but in two it found only a barrier 0.3 or 0.5 eV (5 or 48%) higher. Of eight with a partial or stray path, it lowered one by 1.05 eV (75% of those barriers' mean). Of 11 with no barrier, it gave a saddle in one. ", "Energies are electronic ones, extrapolated to no smearing, with no zero-point, thermal or entropy terms and no spin–orbit coupling. They hold for this slab and coverage, and the slab's size wasn't varied for this case.", "A surface that earlier steps prepared may not be in its lowest form. ", "So the lack of a path doesn't show that this step is hard.", "An earlier step can leave the site far uphill, by up to 4 eV on diamond and SiC and about 1 eV on H-ended (110) faces of Si and Ge. The next step can relieve that strain, which may then be half or more of its reaction energy."], "doubts": ["Semilocal DFT spreads an unpaired electron too widely, which usually lowers a radical's barriers, and can remove them.", "Spin–orbit coupling is left out. It lowers a free halogen atom more than a bound one, so energies from the gas are too low, slightly for Cl and most for I.", "Some of these results are doubtful; see the notes after them."], "reacting_bonds": {"mechanism_searched": "The radical binds to the reacting Ge atom, and the bond parts. An attack on the bond's other atom is another step.", "where_the_product's_search_began": "directly", "bonds_to_form": ["Ge49–I87"], "bonds_to_break": ["Ge49–Ge57"]}, "outcome": "No path for this step was found, so the barrier is unknown. The search ended thus: “The search with the potential found no path.” The product is the lowest that a separate search with the potential found, relaxed by DFT.", "values": [{"quantity": "barrier", "definition": "No path was found.", "eV": null}, {"quantity": "reaction energy, with further reactions", "definition": "The energy of the surface after the step less that of the reactants apart. It's negative where the step releases energy. It isn't that of the equation as written, since other bonds have changed too (in the surface after the step, Ge45–Ge49 parted).", "eV": {"r²SCAN+rVV10": -1.67, "HSE06-D3(BJ)": -1.48, "rev-vdW-DF2": -1.91, "RPBE": -2.08}, "agreement": "The slab's 3 methods with dispersion agree on the sign, and span 0.43 eV, or 26% of r²SCAN+rVV10's value. RPBE, without dispersion, has the same sign as r²SCAN+rVV10.", "zero_point_term_to_add_eV": {"r²SCAN+rVV10": -0.04}}], "states": {"about": "All of these are r²SCAN+rVV10's, unless a key names another method. An atom's number is its place in the cell, and a bonded neighbour is any atom within about 1.3 times the sum of the covalent radii, which at a saddle can be a mere contact. Energies count from the surface before the step, with any arriving gas far away. Stiff vibrations are the harmonic ones above 1300 cm⁻¹, of the atoms around the reacting bonds alone. Bader's charges are left out where their basins were doubtful, and on a slab with covalent bonds between like atoms, where their signs can mislead. Löwdin's are on another scale, and are too positive by the electrons that their orbitals miss, as their mean shows. Atoms' moments are Hirshfeld's. A slab's gap and edges are those of the whole thin slab at its k-points, surface states and underside included, so they aren't the material's own. Those points omit Γ, so they can overstate even the slab's gap, and serve only to compare states. The dipole is the whole cell's, and is positive where its positive end is on top.", "in_order": [{"state": "the surface before the step", "is": "a minimum", "lengths_Å": {"Ge49–Ge57": 2.49}, "stiff_vibrations_per_cm": [2051, 2119], "bonded_neighbours_Å": {"Ge49": "Ge57 2.49, Ge45 2.67, I85 2.61, I84 2.68", "Ge57": "H80 1.54, Ge51 2.44, Ge40 2.48, Ge49 2.49"}, "loewdin_charges_e": {"Ge49": 0.22, "Ge57": 0.1, "mean of all atoms": 0.03}, "gap_eV": {"r²SCAN+rVV10": 1.12, "HSE06-D3(BJ)": 1.51}, "band_edges_from_the_vacuum_eV": {"r²SCAN+rVV10": {"highest_filled": -5.38, "lowest_empty": -4.26}, "HSE06-D3(BJ)": {"highest_filled": -5.57, "lowest_empty": -4.06}}, "dipole_e_Å": -0.34}, {"state": "the arriving gas", "is": "an atom of I", "bonded_neighbours_Å": {"I87": "none"}, "loewdin_charges_e": {"I87": 0.01, "mean of all atoms": 0.01}, "moments_muB": {"molecule": 1.0, "I87": 1.0}}, {"state": "the surface after the step", "is": "a minimum", "energy_eV": -1.67, "lengths_Å": {"Ge49–I87": 2.56, "Ge49–Ge57": 4.75}, "stiff_vibrations_per_cm": [2091], "bonded_neighbours_Å": {"Ge49": "H74 1.91, I87 2.56, I85 2.57, I84 2.59", "Ge57": "H80 1.53, Ge51 2.44, Ge40 2.50, Ge45 2.63", "I87": "Ge49 2.56"}, "loewdin_charges_e": {"Ge49": 0.29, "Ge57": 0.11, "I87": -0.1, "mean of all atoms": 0.03}, "moments_muB": {"cell": 1.0, "Ge49": 0.21, "I84": 0.21, "I85": 0.13, "Ge51": 0.12}, "gap_eV": {"r²SCAN+rVV10": 0.44, "HSE06-D3(BJ)": 0.74}, "band_edges_from_the_vacuum_eV": {"r²SCAN+rVV10": {"highest_filled": -5.61, "lowest_empty": -5.16}, "HSE06-D3(BJ)": {"highest_filled": -5.77, "lowest_empty": -5.02}}, "dipole_e_Å": -0.5, "other_bonds_since_the_reactants": "Ge45–Ge57 and Ge49–H74 formed, and Ge45–Ge49 parted"}]}, "structures": {"about": "Positions in Å of the reacting groups and the atoms that hold them, with the vacuum along +z. The minima and saddles are r²SCAN+rVV10's. The slab is periodic in its plane, so two bonded atoms may be printed a cell apart.", "the surface before the step": "Ge40 7.96 4.18 13.27; Ge45 6.07 -0.08 13.49; Ge49 6.56 0.98 15.89; Ge51 10.16 1.48 15.12; Ge57 8.13 2.83 15.35; H74 10.46 0.60 16.33; H80 8.29 3.78 16.55; I84 8.13 -0.02 17.82; I85 4.66 1.00 17.67", "the surface after the step": "Ge40 7.88 4.11 13.22; Ge45 6.26 0.24 13.33; Ge49 9.66 -0.38 18.10; Ge51 9.79 1.32 15.04; Ge57 7.51 2.12 14.69; H74 9.82 0.28 16.32; H80 6.89 2.52 16.03; I84 9.99 -2.75 19.10; I85 7.29 0.44 18.65; I87 11.37 1.22 19.16"}, "notes_on_the_results": {"doubts": ["By the surface after the step, Ge45–Ge49 parted too. The equation doesn't show that, and the energies include it."]}, "run_times": ["r²SCAN+rVV10 relaxation, with the learned potential PET-MAD choosing the steps, 6 runs (84 to 87 atoms): 80 to 1,005 s each on 16 vCPUs (AMD EPYC, Intel Xeon).", "r²SCAN+rVV10 single point, with a search for lower electronic states, 6 runs (84 to 87 atoms): 173 to 547 s each on 16 vCPUs (AMD EPYC 9755, Intel Xeon, Intel Xeon 6975P-C).", "search for the lowest product with the learned potential PET-MAD and D3(BJ), 3 runs (86 to 87 atoms): 168 to 246 s each on 16 vCPUs (AMD EPYC, Intel Xeon).", "r²SCAN+rVV10 relaxation of a molecule in the DFT code, with the learned potential PET-MAD choosing the steps, 2 runs (1 to 2 atoms): 13 to 49 s each on 8 vCPUs (AMD EPYC).", "r²SCAN+rVV10 single point of a molecule in the DFT code, with a search for lower electronic states, 2 runs (1 to 2 atoms): 13 to 74 s each on 8 vCPUs (AMD EPYC).", "relaxations with the learned potential PET-MAD and D3(BJ) (86 atoms): 168 s on 8 vCPUs (AMD EPYC).", "search for the step's paths with the learned potential PET-MAD and D3(BJ), 2 runs (87 atoms): 2,625 to 2,656 s each on 16 vCPUs (AMD EPYC).", "starts for a second search with the learned potential PET-MAD and D3(BJ), 2 runs (87 atoms): 166 to 270 s each on 8 vCPUs (AMD EPYC, Intel Xeon).", "searches for saddles and their ends with a learned potential, and not DFT, 2 runs (87 atoms): 18 to 140 s each on one shared H100.", "rev-vdW-DF2 single point of a molecule in the DFT code, with a search for lower electronic states (1 atoms): 57 s on 8 vCPUs (AMD EPYC).", "RPBE single point of a molecule in the DFT code, with a search for lower electronic states (1 atoms): 26 s on 8 vCPUs (AMD EPYC).", "HSE06-D3(BJ) single point of a molecule in the DFT code, with a search for lower electronic states (1 atoms): 38 s on 8 vCPUs (AMD EPYC).", "rev-vdW-DF2 single point, with a search for lower electronic states, 3 runs (86 to 87 atoms): 244 to 359 s each on 16 vCPUs (AMD EPYC, Intel Xeon).", "RPBE single point, with a search for lower electronic states, 3 runs (86 to 87 atoms): 116 to 569 s each on 16 vCPUs (AMD EPYC 9755, Intel Xeon).", "HSE06-D3(BJ) single point, with a search for lower electronic states, 3 runs (86 to 87 atoms): 25 to 27 s each on one H100.", "r²SCAN+rVV10 force constants by finite differences in the DFT code, 4 runs (86 to 87 atoms): 566 to 1,829 s each on 16 vCPUs (AMD EPYC, Intel Xeon).", "r²SCAN+rVV10 force constants by finite differences in the DFT code (1 atoms): 93 s on 8 vCPUs (AMD EPYC).", "search for open lines to the bond with the learned potential PET-MAD and D3(BJ) (87 atoms): 240 s on 16 vCPUs (AMD EPYC).", "search for an intact product with the learned potential PET-MAD and D3(BJ) (87 atoms): 271 s on 16 vCPUs (Intel Xeon)."]}